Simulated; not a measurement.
{"title": "As₄(g) → As₄*, on AlSb(110)", "sort": "adsorption of a growth species", "process": "epitaxy on AlSb from the vapour, or its doping, pretreatment or contamination", "equation": "As₄(g) → As₄*", "surface": "AlSb(110): unreconstructed, and the face of cleavage rather than the usual one of growth. It is clean. In the equation, * marks a group on the surface.", "molecules": ["tetraarsenic"], "series": [{"series": "adsorption of a growth species, as the crystal changes (reaction: As₄(g) → As₄*; face: (110); cover: none)", "what_changes": "the crystal", "here": "AlSb"}, {"series": "adsorption of a growth species, as the reaction changes (crystal: AlSb; face: (110); cover: none)", "what_changes": "the reaction", "here": "As₄(g) → As₄*"}], "method": {"slab": "The slab has 5 atomic layers, and was built at the bulk's r²SCAN+rVV10 lattice constants. Its lowest layer is held, as is the underside's ending of H. The top's reconstruction and cover were chosen, and weren't tested against others. For this record DFT relaxed all but the 24 held atoms of the slab's 72 (Al₃₀Sb₃₀H₁₂), in a periodic cell of 13.06 by 12.32 Å at 90° (1.61 nm²) that is 27.5 Å high.", "dft": "Plane-wave PAW DFT in our DFT code, with a cutoff of 510 eV (around which the plane waves fade out), a 2×2 mesh of k-points shifted from Γ by 0.5 and 0.5 of a step, Gaussian smearing of 0.02 eV and a dipole correction. Each gas is one molecule in a box, at the same cutoff. Structures were converged on r²SCAN+rVV10's own forces, to 0.03 eV/Å unless a doubt says otherwise, by our optimiser, in which a learned potential only chooses the next point. Each energy is then a single point with a search for lower electronic states, magnetic ones included. The values in HSE06-D3(BJ), rev-vdW-DF2, RPBE and ωB97M-V are such single points on r²SCAN+rVV10's structures, and not those methods' own minima or saddles. RPBE has no dispersion term, so can put a state that dispersion binds, as it does a large adsorbed molecule, far too high.", "search": "Where a state's sites or forms were searched, that was done with the potential PET-MAD (PET-MAD-S 1.6, learned from r²SCAN without spin), with D3(BJ) added. DFT relaxed the lowest few, and its lowest is given, passing over any that were seen to have split or swapped atoms. A lower form may exist."}, "known_errors": ["This sort of step hasn't been checked against measurements. Where 17 of our saddles' energies from the gas were set against experiments, mostly for small molecules on silicon and metals, r²SCAN+rVV10 was off by 0.38 eV on average (70% of their mean size), and too low in 16. On the same structures the error was 0.30 eV (55%) in rev-vdW-DF2, 0.28 eV (51%) in RPBE.", "On our structures, mostly of non-metals, VASP's single points repeated 133 of r²SCAN+rVV10's barriers to 0.008 eV on average (1% of their mean size), and 159 reaction energies to 0.012 eV (1%). A finer k-mesh moved such values by under 0.01 eV on average (under 1%), and by 0.17 eV at most.", "Energies are electronic ones, extrapolated to no smearing, with no zero-point, thermal or entropy terms and no spin–orbit coupling. They hold for this slab and coverage, and the slab's size wasn't varied for this case."], "values": [{"quantity": "adsorption energy", "definition": "The energy with the molecule in the lowest place that was found, less that of the surface and the molecule apart, so it's negative where it binds. No path from the gas was calculated.", "eV": {"r²SCAN+rVV10": -0.93, "HSE06-D3(BJ)": -1.42, "rev-vdW-DF2": -0.89, "RPBE": -0.02, "ωB97M-V": -0.79}, "agreement": "The slab's 4 methods with dispersion agree on the sign, and span 0.63 eV, or 68% of r²SCAN+rVV10's value."}], "states": {"about": "All of these are r²SCAN+rVV10's, unless a key names another method. An atom's number is its place in the cell, and a bonded neighbour is any atom within about 1.3 times the sum of the covalent radii, which at a saddle can be a mere contact. Bader's charges are left out where their basins were doubtful, and on a slab with covalent bonds between like atoms, where their signs can mislead. Löwdin's are on another scale, and are too positive by the electrons that their orbitals miss, as their mean shows. A slab's gap and edges are those of the whole thin slab at its k-points, surface states and underside included, so they aren't the material's own. Those points omit Γ, so they can overstate even the slab's gap, and serve only to compare states. Where a molecule has no bound empty level, its LUMO is a state of its box. The dipole is the whole cell's, and is positive where its positive end is on top.", "each": [{"state": "the surface", "formula": "Al₃₀Sb₃₀H₁₂", "forms_relaxed_by_dft": 1, "loewdin_charges_e": {"mean of all atoms": 0.03}, "gap_eV": {"r²SCAN+rVV10": 1.43, "HSE06-D3(BJ)": 1.76}, "band_edges_from_the_vacuum_eV": {"r²SCAN+rVV10": {"highest_filled": -5.35, "lowest_empty": -3.91}, "HSE06-D3(BJ)": {"highest_filled": -5.51, "lowest_empty": -3.75}}, "dipole_e_Å": 0.15}, {"state": "As₄ in the gas", "formula": "As₄", "bonded_neighbours_Å": {"As1": "As2 2.42, As4 2.42, As3 2.42", "As2": "As1 2.42, As3 2.42, As4 2.42"}, "loewdin_charges_e": {"As1": 0.07, "As2": 0.07, "mean of all atoms": 0.07}, "homo_lumo_gap_eV": {"r²SCAN+rVV10": 4.6, "HSE06-D3(BJ)": 5.15}}, {"state": "As₄ on the surface", "formula": "Al₃₀Sb₃₀As₄H₁₂", "forms_relaxed_by_dft": 3, "bonded_neighbours_Å": {"As73": "As74 2.40, As76 2.43, As75 2.67, Al7 2.80, Sb12 3.06", "As74": "As73 2.40, As75 2.43, As76 2.46"}, "loewdin_charges_e": {"As73": 0.15, "As74": 0.12, "mean of all atoms": 0.03}, "gap_eV": {"r²SCAN+rVV10": 1.4, "HSE06-D3(BJ)": 1.72}, "band_edges_from_the_vacuum_eV": {"r²SCAN+rVV10": {"highest_filled": -5.0, "lowest_empty": -3.59}, "HSE06-D3(BJ)": {"highest_filled": -5.14, "lowest_empty": -3.41}}, "dipole_e_Å": 0.39, "positions_Å": "Al7 -0.04 5.84 16.06; Sb12 -2.20 10.65 16.22; As73 -1.16 8.03 17.40; As74 0.35 8.68 19.15; As75 0.34 6.28 18.75; As76 -1.63 7.33 19.69"}]}, "run_times": ["relaxations with the learned potential PET-MAD and D3(BJ) (76 atoms): 92 s on 8 vCPUs (AMD EPYC).", "r²SCAN+rVV10 relaxation in our DFT code, with the learned potential PET-MAD choosing the steps, 4 runs (72 to 76 atoms): 78 to 205 s each on 16 vCPUs (AMD EPYC, Intel Xeon).", "r²SCAN+rVV10 single point in our DFT code, with a search for lower electronic states, 4 runs (72 to 76 atoms): 125 to 415 s each on 16 vCPUs (AMD EPYC, Intel Xeon, Intel Xeon 6975P-C).", "rev-vdW-DF2 single point in our DFT code, with a search for lower electronic states, 2 runs (72 to 76 atoms): 77 to 84 s each on 16 vCPUs (AMD EPYC, Intel Xeon 6975P-C).", "RPBE single point in our DFT code, with a search for lower electronic states, 2 runs (72 to 76 atoms): 48 to 87 s each on 16 vCPUs (AMD EPYC, Intel Xeon).", "HSE06-D3(BJ) single point in our DFT code, with a search for lower electronic states, 2 runs (72 to 76 atoms): 21 to 23 s each on one H100.", "ωB97M-V single point in our DFT code, with a search for lower electronic states, 2 runs (72 to 76 atoms): 64 to 73 s each on one H100.", "r²SCAN+rVV10 relaxation of a molecule in our DFT code, with the learned potential PET-MAD choosing the steps (4 atoms): 13 s on 8 vCPUs (AMD EPYC).", "r²SCAN+rVV10 single point of a molecule in our DFT code, with a search for lower electronic states (4 atoms): 14 s on 8 vCPUs (AMD EPYC).", "rev-vdW-DF2 single point of a molecule in our DFT code, with a search for lower electronic states (4 atoms): 10 s on 8 vCPUs (AMD EPYC).", "RPBE single point of a molecule in our DFT code, with a search for lower electronic states (4 atoms): 6 s on 8 vCPUs (AMD EPYC).", "HSE06-D3(BJ) single point of a molecule in our DFT code, with a search for lower electronic states (4 atoms): 14 s on 8 vCPUs (AMD EPYC).", "ωB97M-V single point of a molecule in our DFT code, with a search for lower electronic states (4 atoms): 32 s on 8 vCPUs (AMD EPYC)."]}